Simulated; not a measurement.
{"formula": "Fr4CdNi3F12", "space_group": "R-3m", "property": "refractive index and optical absorption", "method": {"name": "r²SCAN+U by independent particles, moved to HSE06's gap, without excitons, local fields, phonons or spin–orbit coupling", "program": "dft", "known_error": "We have no test on magnets, and in our tests on 54 other crystals with direct gaps over 1.2 eV, it missed the refractive index measured below the gap by 3% on average."}, "notes": ["In a magnet one shift for all transitions is crude, and those within an ion's own shell, which colour many such crystals, are missing.", "The onsets share the error of HSE06's gap. In our tests on 44 magnetic insulators of 3d metals, HSE06 missed the measured gap, mostly an edge of absorption, by 0.7 eV on average, and was usually too wide.", "The remaining notes are on the crystal's structure and ground state.", "Nearly all the compounds of Fr from which the hull is built are copies of like elements' compounds, so a missing competing phase is likelier than usual.", "In our tests on five chlorides and bromides, the gap in r²SCAN with a U was up to 1.5 eV too narrow. We have tested no fluoride, whose gap may be several eV too narrow.", "r²SCAN+U can choose the wrong magnetic order, or give one to a crystal that really has none."], "structure": {"cell": {"a": 6.308, "c": 30.119}, "sites": [["Fr", "6c", 0, 0, 0.13], ["Fr", "6c", 0, 0, 0.2856], ["Cd", "3a", 0, 0, 0], ["Ni", "3b", 0, 0, 0.5], ["Ni", "6c", 0, 0, 0.4096], ["F", "18h", 0.1382, 0.8618, 0.4559], ["F", "18h", 0.1589, 0.8411, 0.6254]], "relaxed_in": "r²SCAN+U (U = 2.4 eV on Ni)", "starting_structure": "a guess, made by putting other elements into another crystal's structure, with its cell estimated from like compounds, by learned potentials and a fit to DFT's volumes"}, "values": {"refractive_index_at_long_wavelengths": 1.62, "electronic_permittivity": 2.62, "refractive_index_at_589_nm": 1.63, "refractive_index_at_589_nm_by_polarisation": {"across c": 1.63, "along c": 1.64}, "birefringence_at_long_wavelengths": 0.007, "birefringence_at_589_nm": 0.008, "abbe_number": 67, "onset_of_direct_absorption_at_1_per_μm_eV": 5.94, "onset_above_band_gap_eV": 0.4, "onset_of_direct_absorption_at_10_per_μm_eV": 7.17, "direct_absorption_at_589_nm_per_μm": 0, "efficiency_of_an_ideal_solar_cell_0.5_μm_thick_by_direct_absorption_percent": 0.0}, "ground_state": {"method": "r²SCAN+U", "program": "dft", "energy_above_hull_meV_per_atom": 0, "magnetic_order": "antiferromagnetic"}, "notes_on_the_results": {"notes": ["Every transition is moved up by 0.90 eV, which makes the least direct gap 5.54 eV, as in HSE06. That is also its band gap.", "The transition across r²SCAN+U's least direct gap is forbidden or nearly so: its Kane energy 2|p|²/m is under 0.01 eV. The first transition at that point whose mean Kane energy is 1 eV or more lies 1.26 eV higher.", "Direct absorption that is under 1 per μm, but can still matter in a thick piece, begins at the least direct gap of 5.54 eV.", "Some polarisation reaches 1 per μm at 5.85 eV, and at 5.98 eV all of them do, a spread of 0.13 eV. By axis, it is first reached at 5.94 eV across c and 5.85 eV along c. In between, the strongest absorption falls back to 1.0 per μm, at 5.91 eV.", "Up to 13 eV, the mean ε₂, smoothed by 0.1 eV, has peaks of 0.33 at 6.3 eV, 1.1 at 7.8 eV and 1.5 at 8.9 eV."]}, "run_times": {"this_property": ["HSE06 single point with band energies (40 atoms, 9 k-points, bands at 3 k-points, spin-polarised): 1.8 min on 32 vCPUs (Intel Xeon).", "r²SCAN+U single point with independent-particle optics, 2 runs (40 atoms, 100 k-points, spin-polarised): 4.0 min (1 k-point for the optics, 113 empty bands) and 2.0 h (168 empty bands, k·p interpolation between the k-points) on 16 vCPUs (Intel Xeon).", "Together these used 34 vCPU-hours."]}}